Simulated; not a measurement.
{"formula": "Ti5Ir4Ga", "space_group": "P4/mmm", "property": "magnetic ground state among collinear orders", "method": {"name": "r²SCAN", "program": "dft", "known_error": "On metals with no moment on V to Ni or in an f shell in our tests, it told rightly whether a magnet has a net moment or is an antiferromagnet in 4 of 7, gave moments to 7 of 18 that have no magnetic order, and made weak magnets' moments several times too large. Its competing phases and elements may have used any of our builds. Put on one zero, their energies agreed within 0.13 meV per atom in nine of ten, but about one magnetic run in fifty ended in another state."}, "notes": ["The moments are spins alone, and a site's is that within a sphere whose radius is about 0.4 of its atom's shortest bond.", "A label such as Ti2 counts that element's sites, in the structure's order.", "The values with spin–orbit coupling rest on a further run, with no atom moved and the spins started along c. All the others leave it out."], "caution": "Some of these results are doubtful; see the notes after them.", "structure": {"cell": {"a": 3.238, "c": 14.353}, "sites": [["Ti", "1a", 0, 0, 0], ["Ti", "2g", 0, 0, 0.1984], ["Ti", "2g", 0, 0, 0.397], ["Ir", "2h", 0.5, 0.5, 0.1005], ["Ir", "2h", 0.5, 0.5, 0.3013], ["Ga", "1d", 0.5, 0.5, 0.5]], "relaxed_in": "r²SCAN", "starting_structure": "a calculated one from the Alexandria database"}, "values": {"magnetic_order": "ferromagnetic", "kind_of_order_is_decided_in_this_method": false, "net_moment_μB_per_formula_unit": 0.34, "magnetisation_T": 0.026, "site_moments_μB": {"Ti2": 0.04, "Ti3": 0.09}, "spin_polarisation_at_fermi_level_percent": -4, "with_spin_orbit": {"sizes_of_spin_moments_μB": {"Ti": 0.13}, "net_spin_moment_μB_per_formula_unit": 0.88}, "without_it_on_the_same_k_points": {"sizes_of_spin_moments_μB": {"Ti": 0.15}, "net_spin_moment_μB_per_formula_unit": 1.0}, "list_of_orders": [{"order": "parallel spins", "energy_meV_per_magnetic_atom": 0}, {"order": "no moments", "energy_meV_per_magnetic_atom": 0.9}]}, "ground_state": {"method": "r²SCAN", "program": "dft", "energy_above_hull_meV_per_atom": 99}, "notes_on_the_results": {"notes": ["By their coarse meshes of k-points, the list's energies can be several meV off.", "The polarisation is averaged over about 0.1 eV, and is negative since it favours the minority spin.", "The magnetic order is undecided, since the lowest states are too close to rank with confidence. One of them has no moments, and the values are for another. DFT often gives a metal weak moments that the real one lacks, so this one's may not be real.", "This is the lowest state found from 11 collinear starts. The list's distances and energies, per magnetic atom, are from rougher runs with fewer k-points, on the structure relaxed from parallel spins. With the full k-points, and relaxed only where that promised a gain, the best other state lies 0.2 meV per magnetic atom higher. The atoms that count as magnetic here are 2/5 of the Ti.", "Its states at the Fermi level have no value with spin–orbit coupling, since the ground state and the further runs with it and without it don't all have the same net moment, which may or may not be the coupling's doing."]}}